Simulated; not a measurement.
{"formula": "Ca2CdSbP", "space_group": "Cmc2_1", "property": "effective masses", "method": {"name": "r²SCAN+rVV10 without spin–orbit coupling or phonons, as the bare bands' conductivity masses, averaged over each edge's carriers at 300 K", "program": "The DFT code and BoltzTraP2 26.3.1", "known_error": "In our tests against HSE06 with spin–orbit coupling, r²SCAN's mean masses were 8% off for the electrons of 12 semiconductors and 13% off for the holes of nine, which were mostly too light."}, "notes": ["A carrier's mass is the harmonic mean over directions.", "The distance to the next band is the least at one k-point, among the states within 0.1 eV of the edge.", "Spin–orbit coupling on its heavy atoms can change the masses markedly.", "Coordinates of k are in the reciprocal axes of the conventional cell.", "The remaining notes are on the crystal's structure and ground state.", "Without spin–orbit coupling, a narrow gap in r²SCAN+rVV10 of a compound of Sb, Te, Hg or Tl can be too wide as well as too narrow."], "values": {"electron_mass_mₑ": 0.4, "electron_masses_by_direction_mₑ": {"along a": 0.17, "along c": 1.1, "along b": 1.5}, "electron_density_of_states_mass_mₑ": 0.62, "effective_density_of_conduction_states_at_300_K_per_cm3": 1.2e+19, "conduction_bottom_at": "zone-boundary point k = (0, 1, 0)", "distance_to_the_next_conduction_band_eV": 0.78, "hole_mass_mₑ": 0.26, "hole_masses_by_direction_mₑ": {"along a": 0.13, "along b": 0.41, "along c": 0.68}, "hole_density_of_states_mass_mₑ": 0.31, "effective_density_of_valence_states_at_300_K_per_cm3": 4.3e+18, "valence_top_at": "Γ", "distance_to_the_next_valence_band_eV": 0.15}, "structure": {"cell": {"a": 4.376, "b": 17.193, "c": 6.897}, "sites": [["Ca", "4a", 0, 0.0216, 0], ["Ca", "4a", 0, 0.1859, 0.2925], ["Cd", "4a", 0, 0.403, 0.1575], ["Sb", "4a", 0, 0.1811, 0.7917], ["P", "4a", 0, 0.4416, 0.7837]], "relaxed_in": "r²SCAN+rVV10", "starting_structure": "a calculated one, made by putting other elements into a structure from the Materials Project or the Crystallography Open Database and relaxing it with the learned potential PET-OMat"}, "ground_state": {"method": "r²SCAN+rVV10", "program": "dft", "energy_above_hull_meV_per_atom": 16, "magnetic_order": "none"}, "run_times": {"this_property": ["r²SCAN+rVV10 single point with band energies, 6 runs (10 atoms, 120 k-points): from 11 s (bands at 42 k-points) to 29 s (bands at 320 k-points) on 16 vCPUs, summing to 1.8 min.", "BoltzTraP2, band interpolation and Boltzmann transport (10 atoms, 4 bands, 634 irreducible k-points): 16 s on 4 vCPUs (AMD EPYC).", "Together these used 30 vCPU-minutes."]}}